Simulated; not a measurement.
{"formula": "NdOF", "space_group": "Pnma", "property": "elastic stiffness", "method": {"name": "r²SCAN, from the stresses under strains of about 1% with the atoms relaxed, at 0 K", "program": "our DFT code", "known_error": "In our tests of r²SCAN on semiconductors and insulators without moments, the bulk modulus was typically 6% from the measured one (167 crystals), and the shear modulus 4%, mostly too high (57)."}, "notes": ["The constants are the independent ones, in Voigt's notation, with x along a and y in the plane of a and b.", "The first three moduli are a polycrystal's, as Hill's means of Reuss's and Voigt's bounds, and they give the sound speeds and the Debye temperature. The hydrostatic bulk modulus is a single crystal's, in the limit of zero pressure. The minimum conductivity is Cahill's estimate of what vibrations alone would carry in the same solid fully disordered, at high temperature, and isn't the crystal's.", "An elastically stable crystal can still have unstable vibrations.", "With 4f held in the core, any softening from those electrons' order or their response to a strain is left out. In our tests on 19 such crystals of trivalent lanthanides, eight of them elements, the bulk modulus was typically 4% from the measured one.", "The remaining notes are on the crystal's structure and ground state.", "Nd is calculated as trivalent, with its 4f electrons held in the core, so their moment and levels are left out. Its PAW file is pslibrary's, regenerated with an added f projector that was set by agreement with VASP.", "The gap in r²SCAN is usually too narrow, but the 4f levels that are left out, above all Pr's and Tb's, can really lie inside a wide gap, and make the real one narrower still."], "values": {"bulk_modulus_GPa": 130, "shear_modulus_GPa": 48.1, "young_modulus_GPa": 128, "poisson_ratio": 0.34, "elastically_stable": true, "elastic_constants_GPa": {"C11": 163, "C12": 78.9, "C13": 106, "C22": 201, "C23": 116, "C33": 236, "C44": 37.8, "C55": 54.3, "C66": 51.9}, "density_g_per_cm3": 7.14, "hydrostatic_bulk_modulus_GPa": 126, "bulk_modulus_bounds_GPa": [126, 133], "shear_modulus_bounds_GPa": [47.4, 48.8], "universal_anisotropy_index": 0.2, "bulk_over_shear_modulus": 2.7, "young_moduli_along_x_y_z_GPa": [110, 138, 142], "linear_compressibilities_along_x_y_z_per_TPa": [4.14, 2.76, 1.03], "longitudinal_sound_speed_km_per_s": 5.21, "transverse_sound_speed_km_per_s": 2.6, "mean_sound_speed_km_per_s": 2.91, "debye_temperature_K": 361, "minimum_lattice_thermal_conductivity_W_per_m_K": 1.0}, "measured": ["Measured on NdOF (phase not stated): density 6.69 g/cm³."], "structure": {"cell": {"a": 6.26, "b": 3.821, "c": 6.973}, "sites": [["Nd", "4c", 0.2237, 0.25, 0.1005], ["O", "4c", 0.3498, 0.25, 0.4196], ["F", "4c", 0.4783, 0.25, 0.8363]], "relaxed_in": "r²SCAN", "starting_structure": "a calculated one from the Open Quantum Materials Database"}, "ground_state": {"method": "r²SCAN", "program": "our DFT code", "energy_above_hull_meV_per_atom": 31, "magnetic_order_without_4f_moments": "none"}, "notes_on_the_results": {"notes": ["The remaining notes are on the crystal's structure and ground state.", "The crystal lies 31 meV per atom above another structure of this formula, a measured one (COD 1531113) in space group R-3m."]}, "run_times": {"this_property": ["Our DFT code, r²SCAN relaxation in a fixed cell for the elastic constants, 6 runs (12 atoms, 108 k-points): from 11 s (5 steps) to 36 s (4 steps) on 16 vCPUs, summing to 1.7 min.", "Our DFT code, r²SCAN relaxation in a fixed cell for the elastic constants (12 atoms, 108 k-points, 1 step): 9 s on 4 vCPUs (AMD EPYC).", "Together these used 28 vCPU-minutes."]}}